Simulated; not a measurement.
{"formula": "Y4PtSe2S", "space_group": "P2/m", "property": "relaxed structure and formation energy", "method": {"name": "r²SCAN", "program": "dft", "known_error": "On compounds other than oxides and halides in our tests, it missed measured formation enthalpies by 0.06 eV per atom and volumes by 1.6% on average. Its competing phases and elements may have used any of our builds. Put on one zero, their energies agreed within 0.13 meV per atom in nine of ten, but about one magnetic run in fifty ended in another state."}, "notes": ["A learned potential took the relaxation's first steps, and DFT finished it. No distortion of lower symmetry was looked for, except any that an order of spins or orbitals brings, so the crystal may be unstable against one.", "The values with spin–orbit coupling rest on a further run, with no atom moved. All the others leave it out.", "The hull is built from a list of measured and predicted phases of these elements, in the same method. Most of those were relaxed by a learned potential and then loosely by DFT, which in a few left the potential's cell as it was.", "In our tests the cohesive energies of 22 transition metals missed by 0.4 eV per atom on average, and a compound carries its elements' errors in proportion.", "The states at the Fermi level are averaged over about 0.1 eV.", "A label such as Y1 counts that element's sites, in the structure's order.", "The formation energy is relative to hcp Y (ferromagnetic in r²SCAN, unlike the real metal; the moments lower that metal by about 40 meV per Y atom), fcc Pt, trigonal Se and orthorhombic S₈.", "Our list of phases has no other structure of this formula, so none was compared."], "values": {"formation_energy_eV_per_atom": -1.916, "energy_above_hull_meV_per_atom": 24, "cohesive_energy_eV_per_atom": 5.69, "band_gap_eV": 0.0, "states_at_fermi_level_per_eV_per_atom": 0.5, "unenhanced_sommerfeld_coefficient_mJ_per_K2_per_mol_of_atoms": 1.17, "density_g_per_cm3": 6.47, "volume_Å3_per_atom": 23.75, "magnetic_order": "none", "formation_energy_with_spin_orbit_eV_per_atom": -1.915, "band_gap_with_spin_orbit_eV": 0.0, "states_at_fermi_level_with_spin_orbit_per_eV_per_atom": 0.53, "dimensions_of_bonding": 3, "is_polar": false, "nearest_neighbours_Å": {"Y–Pt": 2.77, "Y–S": 2.81, "Y–Se": 2.92}, "neighbours": {"Y1": "2 S at 2.81 Å, 1 Pt at 2.84 Å and 3 Se (2 at 2.92 and 1 at 2.96 Å)", "Y2": "2 Pt at 2.77 Å, 1 S at 2.86 Å and 3 Se (1 at 2.94 and 2 at 2.96 Å)", "Pt": "6 Y (4 at 2.77 and 2 at 2.84 Å) [octahedron]", "Se1": "6 Y (4 at 2.92 and 2 at 2.94 Å)", "Se2": "6 Y at 2.96 Å", "S": "6 Y (4 at 2.81 and 2 at 2.86 Å)"}, "shortest_distances_of_other_pairs_Å": {"Y–Y": 3.84, "Pt–Pt": 3.98}, "lowest_mixture_of_other_formulas": [{"formula": "Y6PtSe5", "space_group": "C2/m", "share_of_atoms": 0.6, "formation_energy_eV_per_atom": -1.953, "structure_is_from": "Alexandria"}, {"formula": "YS", "space_group": "Fm-3m", "share_of_atoms": 0.25, "formation_energy_eV_per_atom": -2.264, "structure_is_from": "the Materials Project"}, {"formula": "YPt", "space_group": "Pnma", "share_of_atoms": 0.15, "formation_energy_eV_per_atom": -1.351, "structure_is_from": "the Materials Project"}], "energy_above_that_mixture_meV_per_atom": 24}, "structure": {"cell": {"a": 7.087, "b": 3.983, "c": 7.128, "beta": 109.24}, "sites": [["Y", "2m", 0.254, 0, 0.7645], ["Y", "2n", 0.2368, 0.5, 0.2298], ["Pt", "1a", 0, 0, 0], ["Se", "1f", 0, 0.5, 0.5], ["Se", "1g", 0.5, 0, 0.5], ["S", "1e", 0.5, 0.5, 0]], "relaxed_in": "r²SCAN", "before_relaxation": {"source": "a calculated one from the Alexandria database", "space_group": "P2/m", "cell": {"a": 7.103, "b": 3.996, "c": 7.131, "beta": 109.03}, "sites": [["Y", "2m", 0.2556, 0, 0.7639], ["Y", "2n", 0.2406, 0.5, 0.2323], ["Pt", "1a", 0, 0, 0], ["Se", "1f", 0, 0.5, 0.5], ["Se", "1g", 0.5, 0, 0.5], ["S", "1e", 0.5, 0.5, 0]]}}, "notes_on_the_results": {"notes": ["Through its 3 Se and 2 S, Y1 shares edges with 8 Y, and corners with 9 Y (Y–S/Se–Y 87 to 180°). Through its 3 Se and 1 S, Y2 shares edges with 5 Y, and corners with 10 Y (Y–S/Se–Y 84 to 180°). That count leaves out Pt.", "No lower state came from starting with parallel or opposed spins."]}, "run_times": {"relaxation_and_ground_state": ["The learned potential PET-MAD, first guess at the structure, which DFT may not use (8 atoms): 17 s on 4 vCPUs (AMD EPYC).", "r²SCAN single point, 9 runs (8 atoms): from 13 s (168 k-points, light settings) to 52 s (168 k-points, spin-polarised, light settings) on 4 vCPUs, summing to 4.0 min.", "r²SCAN single point, 3 runs: from 12 s (16 atoms, 84 k-points, spin-polarised, light settings) to 17 s (16 atoms, 100 k-points, spin-polarised, light settings) on 16 vCPUs (AMD EPYC), summing to 44 s.", "r²SCAN relaxation, 2 runs (8 atoms): 18 s (224 k-points, 5 steps) and 18 s (480 k-points, 4 steps) on 16 vCPUs.", "r²SCAN single point with band energies (8 atoms, 240 k-points, bands at 324 k-points): 14 s on 16 vCPUs (AMD EPYC).", "r²SCAN single point with density of states (8 atoms, 96 k-points, 768-point k-mesh for the density of states): 10 s on 16 vCPUs (AMD EPYC).", "r²SCAN+SOC single point with density of states (8 atoms, 96 k-points, 768-point k-mesh for the density of states): 31 s on 16 vCPUs (AMD EPYC).", "Together these used 53 vCPU-minutes."]}}